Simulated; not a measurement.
{"formula": "CuHPO3·2H2O", "space_group": "P2_1/c", "property": "Bader charges", "method": {"name": "r²SCAN+rVV10, with Bader's analysis of the density", "program": "our DFT code", "known_error": "In our tests on over 100 crystals, our DFT code's and VASP's mean charges of an element differed by 0.01 e in the median, and by about 0.3 e at most, in perchlorates, where our DFT code's match a calculation with all the electrons."}, "notes": ["Sites are numbered by element in the order of the structure's list, and are given only where an element's atoms differ by 0.05 e or more.", "A Bader charge is not an oxidation state: in a salt it's usually smaller, and in an alloy it also counts how the atoms share the space.", "Our own script averages the atoms' charges, and gives any maximum of the density on a bond between two like atoms of a non-metal or metalloid to those atoms.", "The remaining notes are on the crystal's structure and ground state.", "r²SCAN binds monovalent Cu in oxides too weakly against divalent Cu and the metal, by about 0.1 eV for each Cu atom in our test against measurement. So it makes Cu₂O unstable against CuO and Cu, though the real one is stable.", "Without a U, the gap in r²SCAN+rVV10 of a compound with moments on an open d shell can be several times too narrow.", "r²SCAN+rVV10 can choose the wrong magnetic order, or give one to a crystal that really has none."], "structure": {"cell": {"a": 7.062, "b": 7.198, "c": 8.766, "beta": 110.49}, "sites": [["Cu", "4e", 0.2276, 0.0314, 0.0844], ["H", "4e", 0.1275, 0.5541, 0.9271], ["H", "4e", 0.284, 0.2491, 0.3812], ["H", "4e", 0.3607, 0.5549, 0.2553], ["H", "4e", 0.4182, 0.0816, 0.6413], ["H", "4e", 0.5025, 0.1982, 0.01], ["P", "4e", 0.0859, 0.7126, 0.828], ["O", "4e", 0.0996, 0.6631, 0.6631], ["O", "4e", 0.1303, 0.2255, 0.1963], ["O", "4e", 0.2462, 0.6393, 0.4131], ["O", "4e", 0.3616, 0.2274, -0.0012], ["O", "4e", 0.4685, 0.5236, 0.2147]], "relaxed_in": "r²SCAN+rVV10", "starting_structure": "a measured one from the Crystallography Open Database"}, "values": {"mean_charges_e": {"Cu": 1.31, "H": 0.39, "P": 3.66, "O": -1.39}, "charges_of_unlike_sites_e": {"H1": -0.58, "H2": 0.66, "H3": 0.62, "H4": 0.63, "H5": 0.64, "O1": -1.48, "O2": -1.49, "O3": -1.49, "O4": -1.24, "O5": -1.24}, "mean_basin_volumes_Å3": {"Cu": 9.4, "H": 3.2, "P": 3.7, "O": 15.0}}, "ground_state": {"method": "r²SCAN+rVV10", "program": "our DFT code", "energy_above_hull_meV_per_atom": 117, "magnetic_order": "antiferromagnetic"}, "run_times": {"this_property": ["Our DFT code, r²SCAN+rVV10 single point with Bader charges (48 atoms, 96 k-points, spin-polarised): 99 s on 16 vCPUs (AMD EPYC)."]}}